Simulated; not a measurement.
{"formula": "Sr3Mn2GaO9", "space_group": "P-3m1", "property": "orbital make-up of the electronic states", "method": {"name": "r²SCAN+U (U = 1.7 eV on Mn), with Löwdin's projections of the states", "program": "our DFT code", "known_error": "In our tests on eleven compounds of Cr to Ni, VASP's U, which acts on other orbitals than our DFT code's, gave the d states 1 to 9 points more of the valence edge, in one made the lowest empty state another band's, and moved the d states' centre up by up to 0.4 eV and the anion's p down by up to 0.6 in the five where those were compared, while another choice of orbitals often changes a share by 10 to 60% of itself."}, "notes": ["Our DFT code projects the states on free atoms' orbitals, made orthogonal by Löwdin's method, and our own script averages over energy, so counts and shares are approximate.", "A shell's centre is the mean energy of the middle 80% of its filled states, over all its element's atoms, and its marks are the means around their 10% and 90% points. Its count includes its share of the bonds, so a formally empty shell has one too.", "What a shell has below the lowest energy that is counted, as in the 2s bands of N, O and F, is left out, so its count can be short.", "Energies are from the Fermi level, and states are counted down to −12 eV, or −17 for Ga 4s. A shell may have gaps between its marks, so its centre is a mean and needn't be a level. Weight in a distant band can pull a mark far out, and the centre too.", "The U lowers the filled states of the shell that it acts on and raises the empty ones, so these figures depend on its size.", "Densities of states are of both spins, and are converged to about 5%, except beside narrow peaks and in dips. Those at the Fermi level are averaged over about 0.1 eV, so beside a steep edge they take in its tail.", "The rest of the states lies in shells that aren't named, such as most elements' outer s, or in no orbital, as between the atoms. Most metals' empty p shells aren't projected on, so their neighbours' counts and shares take in part of that weight.", "The empty d shell of Sr is projected on for the shares, and not for the counts.", "The d shell of Sr is wide enough to take in part of the neighbours' states, so its weight at the Fermi level can be too high.", "The remaining notes are on the crystal's structure and ground state.", "r²SCAN+U can choose the wrong magnetic order, or give one to a crystal that really has none."], "caution": "The crystal's structure or ground state is in some doubt; see the notes after the results.", "structure": {"cell": {"a": 5.424, "c": 6.65}, "sites": [["Sr", "1a", 0, 0, 0], ["Sr", "2d", "1/3", "2/3", 0.3326], ["Mn", "2d", "1/3", "2/3", 0.8304], ["Ga", "1b", 0, 0, 0.5], ["O", "3e", 0.5, 0, 0], ["O", "6i", 0.1698, 0.8302, 0.6715]], "relaxed_in": "r²SCAN+U (U = 1.7 eV on Mn)", "starting_structure": "a calculated one from the Alexandria database"}, "values": {"filled_shells": {"Mn 3d": {"electrons_per_atom": 4.8, "centre_eV": -3.87, "lower_mark_eV": -5.4, "upper_mark_eV": -0.9}, "Ga 4s": {"electrons_per_atom": 0.4, "centre_eV": -6.66, "lower_mark_eV": -6.9, "upper_mark_eV": -5.5}, "Ga 4p": {"electrons_per_atom": 0.7, "centre_eV": -4.22, "lower_mark_eV": -5.3, "upper_mark_eV": -1.5}, "O 2p": {"electrons_per_atom": 5.1, "centre_eV": -2.23, "lower_mark_eV": -5.0, "upper_mark_eV": -0.5}}, "states_at_the_fermi_level_per_eV_per_atom": 0.21, "mean_states_per_eV_per_atom_in_ranges_from_the_fermi_level": {"−1.5 to 0 eV": 0.95, "−0.3 to 0 eV": 0.33, "0 to 0.3 eV": 0.2, "0 to 1.5 eV": 0.053}, "shares_at_the_fermi_level_percent": {"O 2p": 96, "Sr 4d": 2, "the rest": 1}, "states_at_the_fermi_level_per_eV_per_atom_of_its_element": {"Sr 4d": 0.023, "Mn 3d": 0.006, "Ga 4s": 0.0, "Ga 4p": 0.007, "O 2p": 0.34}}, "ground_state": {"method": "r²SCAN+U", "program": "our DFT code", "energy_above_hull_meV_per_atom": 51, "magnetic_order": "ferromagnetic", "kind_of_order_is_decided_in_this_method": false}, "notes_on_the_results": {"notes": ["Within 1.5 eV of the Fermi level the density of states, per eV and atom and averaged over about 0.1 eV, is highest (1.42) at −0.90 eV. It stays above half of that from −1.63 to −0.33 eV, which reaches beyond those 1.5 eV. Unaveraged, it is under 0.002, as in a gap or a very light band, from about +0.38 to +0.83 eV.", "The remaining notes are on the crystal's structure and ground state.", "The magnetic order is undecided, since the lowest states are too close to rank with confidence.", "The electrons with a U may settle in several states, and this is the lowest that a search found in this cell.", "The ground state's Fermi level lies about 0.4 eV below a gap of about 0.4 eV, with 1 hole between them for every 15 atoms.", "The crystal comes out as a metal with its U, which suits insulators: a U favours moments, and an order of charges or orbitals that would open a gap can be missed."]}, "run_times": {"this_property": ["Our DFT code, r²SCAN+U single point with density of states, 2 runs (15 atoms, 384 k-points, 1,960-point k-mesh for the density of states, spin-polarised): 49 to 54 s each on 16 vCPUs (Intel Xeon).", "Of these, the runs added for the analysis of the shells (methods run: r²SCAN+U) used 14 vCPU-minutes.", "Of these, the runs added for the analysis of the Fermi level (methods run: r²SCAN+U) used 13 vCPU-minutes.", "A calculation may also rest on runs that weren't added for it."]}}